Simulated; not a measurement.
{"formula": "C3H3LiMnO6", "space_group": "P2_13", "property": "refractive index and optical absorption", "method": {"name": "r²SCAN+U+rVV10 by independent particles, moved to HSE06's gap, without excitons, local fields, phonons or spin–orbit coupling", "program": "dft", "known_error": "We have no test on magnets, and in our tests on 54 other crystals with direct gaps over 1.2 eV, it missed the refractive index measured below the gap by 3% on average."}, "notes": ["In a magnet one shift for all transitions is crude, and those within an ion's own shell, which colour many such crystals, are missing.", "The onsets share the error of HSE06's gap. We have no test on such salts of divalent manganese, and in our tests on ten ionic halides without moments, to which it gave 4 to 6 eV, HSE06 was 1.1 to 2.6 eV narrower than the measured band gap.", "Coordinates of k are in the reciprocal axes of the conventional cell.", "The remaining notes are on the crystal's structure and ground state.", "In our tests on oxides of divalent Mn or Ni, the gap in r²SCAN with a U was mostly too narrow, by up to 1.8 eV.", "r²SCAN+U+rVV10 can choose the wrong magnetic order, or give one to a crystal that really has none."], "caution": "The crystal's structure or ground state is in some doubt; see the notes after the results.", "values": {"refractive_index_at_long_wavelengths": 1.55, "electronic_permittivity": 2.39, "refractive_index_at_589_nm": 1.56, "abbe_number": 48, "onset_of_direct_absorption_at_1_per_μm_eV": 4.94, "onset_above_band_gap_eV": 0.05, "onset_of_direct_absorption_at_10_per_μm_eV": 6.66, "direct_absorption_at_589_nm_per_μm": 0, "efficiency_of_an_ideal_solar_cell_0.5_μm_thick_by_direct_absorption_percent": 0.0}, "structure": {"cell": {"a": 8.658}, "sites": [["Li", "4a", 0.0814, 0.0814, 0.0814], ["Mn", "4a", 0.6125, 0.6125, 0.6125], ["H", "12b", 0.0288, 0.4526, 0.7621], ["C", "12b", 0.0165, 0.2386, 0.4047], ["O", "12b", 0.0512, 0.1223, 0.3258], ["O", "12b", 0.0513, 0.8565, 0.1453]], "relaxed_in": "r²SCAN+U+rVV10 (U = 1.7 eV on Mn)", "starting_structure": "a calculated one from the Materials Cloud three-dimensional crystals database, as copied in the data set Massive Atomic Diversity"}, "ground_state": {"method": "r²SCAN+U+rVV10", "program": "dft", "energy_above_hull_meV_per_atom": 141, "magnetic_order": "antiferromagnetic", "kind_of_order_is_decided_in_this_method": false}, "notes_on_the_results": {"notes": ["Every transition is moved up by 1.22 eV, which makes the least direct gap 4.90 eV, as in HSE06. That is also its band gap.", "The transition across r²SCAN+U+rVV10's least direct gap, at a point near k = (0.5, 0.5, 0.38), is forbidden or nearly so: its Kane energy 2|p|²/m is under 0.01 eV. The first transition at that point whose mean Kane energy is 1 eV or more lies 2.37 eV higher.", "The polarisations' onsets lie close together: their spread, from where one reaches 1 per μm to where all do, is 0.03 eV.", "Up to 12 eV, the mean ε₂, smoothed by 0.1 eV, has peaks of 0.17 at 5.1 eV, 2.5 at 7.8 eV, 1.8 at 9.7 eV and 1.9 at 11.2 eV.", "The remaining notes are on the crystal's structure and ground state.", "The magnetic order is undecided, since the lowest states are too close to rank with confidence.", "The gap depends on the order: in r²SCAN+U+rVV10 and on the same k-points, another state, with a net moment of 5.0 μB per formula unit, has a gap that is 0.09 eV narrower."]}, "run_times": {"this_property": ["HSE06 single point with band energies (56 atoms, 3×3×3 k-mesh, bands at 9 k-points, spin-polarised): 2.4 min on 32 vCPUs (AMD EPYC).", "r²SCAN+U+rVV10 single point with independent-particle optics (56 atoms, 54 k-points, 306 bands, k·p interpolation between the k-points, spin-polarised): 3.5 min on 16 vCPUs (AMD EPYC).", "r²SCAN+U+rVV10 single point with independent-particle optics (56 atoms, 54 k-points, 1 k-point for the optics, 109 empty bands, spin-polarised): 3.1 min on 16 vCPUs (AMD EPYC).", "Together these used 3.1 vCPU-hours."]}}